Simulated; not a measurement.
{"film": "amorphous In–Ga–Zn oxide (In:Ga:Zn = 2:1:3)", "defect": "an oxygen vacancy", "series": "Oxygen vacancies in amorphous In–Ga–Zn oxide (In:Ga:Zn = 2:1:3), from site to site", "method": "Plane-wave PAW DFT in our DFT code, at the one k-point (¼, ¼, ¼) and at the film's own fixed lattice. r²SCAN found the structures, with the middle of a smooth cutoff at 330 eV in the searches and then at 540 eV. HSE06, DD-PBE0 and HISS are single points at those structures, at 510 eV. DD-PBE0 has 1/ε∞ = 0.26 of exact exchange, by the film's calculated ε∞, and HISS is a double range-separated hybrid. An even number of electrons was relaxed without spin, and then tested for a lower magnetic state in r²SCAN, but in the hybrids only at saddles with a narrow gap. \"HSE06, relaxed\" is no single point, but has each structure converged again in HSE06. At each charge DFT relaxed starting structures about the site, and for a full shell that stayed there a learned potential proposed more. The lowest form at the site was taken, which needn't be the lowest in the cell. Where hops were searched, it then settled, step by step, into any lower minimum that it reaches with its electrons kept, either over less than 0.2 eV or, if that minimum is no hop away, by a way no higher than its lowest hop. Values are for the settled form unless they say otherwise. A vacancy lies at that O site of the perfect film which is left over when all O are matched to those by the least movement, so it can move while trapped electrons stay on some of the same metals. An ionised one often settles at another site, and its main level then includes that move. Annealing, which wasn't done, would let an ionised one find lower sites and the glass close up further about it, and so raise its levels. A formation energy has the Fermi level at the conduction edge, counts O from ½O₂ and H from ½H₂ at rest, and has Kumagai and Oba's correction for a charge's images. A level (q/q′) is the Fermi level at which those charges tie. Levels are counted from the same method's conduction edge in the perfect cell, with its atoms at rest, so a negative one is in the gap and a positive one in the band. That edge is at Γ, from a 2×2×2 mesh. Electrons that spread over more than a quarter of the atoms are the band's, and give no value. Atoms' shares and charges, lengths and harmonic wavenumbers are r²SCAN's. A free energy adds the ideal gas and three modes for each atom that comes or goes, and no other change in the film's vibrations or edges. To see whether the glass itself had relaxed, each full shell's form was undone, with any missing O put back in the best of up to 25 holes. A form one hop away wasn't, and may include such a gain. It's the end of one of the lowest few hops, and others may end lower. In, Ga and Zn count as bonded to O within 2.65, 2.35 and 2.5 Å, and to H within 2.45, 2.2 and 2.25. A bond to O is broken or made if it passes that by 0.15 Å on both sides. Coordinates are in Å from the O, the vacant site, the H or the middle of two H.", "film's_making": "The film is modelled by 7 cubic, periodic and stoichiometric cells of 162 atoms, with no surface and no hydrogen of their own. A learned potential cooled each from a melt, at 10 K/ps from 1,900 to 700 K, at no pressure. 3 more of this film's cells were dropped for beginning to crystallise. r²SCAN relaxed the cells to zero pressure, though a cube keeps a shear stress of about 1 GPa, and aged them: it put a vacancy (neutral, and +2) or a proton at each O, or a hydride beside each metal atom, relaxed, undid that and relaxed again, and kept any form that was over 0.04 eV lower with no O–O or metal–metal bond. A wider search can still find lower ones. A sputtered or ALD film isn't made so, and its structure may differ.", "known_errors": "At 34 sites r²SCAN's search was repeated with twice the effort and another seed. Of their 60 forms, 49 kept their energy within 0.05 eV. Seven came out lower, by up to 0.4 eV (about 30% of r²SCAN's gap), and four higher, by up to 0.75. Forms in five compositions were relaxed again in cells eight times as large, in r²SCAN at the lower cutoff and with no new search. Some bare vacancies then gave their electrons to the band, and fell by 0.4 to 1.5 eV (30% of r²SCAN's gap or more), so the small cell can hold forms that a film wouldn't. They were all three neutral ones whose filled level lay within 0.3 eV of the conduction edge, three of 13 from there to 0.7, and seven of nine at +1 within 0.6, but none of 13 deeper forms. With electrons kept at the defect, 39 levels moved by 0.05 eV (root mean square; 4% of that gap), and 81 formation energies by 0.06, but 20 others, in which more than five atoms move over 0.5 Å, by 0.18 (15%). At the same structures, 16 r²SCAN levels differed in VASP by 0.04 eV, and 40 formation energies by 0.07 (root mean squares; 3 and 5% of the gap). From each method's conduction edge, 29 levels lay on average 0.57 eV higher in r²SCAN than in the RPA with G₀W₀'s edge, and 0.40 higher in HSE06 (19 and 14% of G₀W₀'s gap). DD-PBE0's and HISS's differed from the RPA's by 2 and 5% of it (root mean squares), though their gaps are 17% wider. Where the ionised vacancy barely stays at its site, how far it settles depends on the search. ", "lab_check": "We found no measured thermodynamic level or formation energy of this defect in an amorphous film, so those and their trends with composition are unchecked. In crystalline ZnO, each method makes the vacancy deep, with no stable +1 charge, as is observed. Its filled level's depth there was 32% (1.0 eV) less than its absorption peak's energy in HSE06, which misses our bar of 0.8 eV, and 9 to 11% less in DD-PBE0 and HISS. With no bar set, 53 neutral vacancies' filled levels in amorphous InGaZnO₄ were compared with the mean optical depths of states in two sorts of transistor, which were put down to vacancies only by comparison with DFT. On average HSE06's were 17 and 31% too shallow, DD-PBE0's 36 and 13% too deep, and HISS's within 15%. HSE06's gap of amorphous InGaZnO₄ is 21% under measured ones, and DD-PBE0's and HISS's are 8 to 9% over.", "cell": {"atoms": "In24 Ga12 Zn36 O90", "side_Å": 12.69, "film's_density_g/cm³": 6.06}, "site": "cell 3, site 135 (In4), an O that was chosen at random, apart from its cell's others", "that_O_in_the_perfect_film": {"its_metals_(and_how_many_O_each_has)": "In at 2.15 Å (6 O), In at 2.18 Å (6 O), In at 2.22 Å (6 O), In at 2.28 Å (5 O)", "Bader_charge_e": -1.3, "electron's_potential_energy_over_the_mean_at_O_eV": 0.36, "atoms_within_3.5_Å_xyz": "O 0.00 0.00 0.00; In 1.85 0.66 0.88; In -0.99 -1.69 0.96; In 0.12 -0.64 -2.12; In -0.92 2.09 -0.11; O -0.86 1.41 -2.08; O -0.06 -2.56 -0.90; O 0.48 2.33 1.45; O -2.82 -1.02 0.03; O 2.53 -1.41 0.87; Zn -0.35 1.18 2.78; O 2.08 2.06 -0.83; O -1.63 -0.33 2.60; O 1.31 0.15 3.00; O 2.25 -1.20 -2.06; Zn 1.91 -2.66 -0.54; Zn -3.16 0.43 1.39"}, "cell's_gap_eV": {"r²SCAN": 1.1, "HSE06": 2.27, "DD-PBE0": 3.06, "HISS": 3.16, "HSE06, relaxed": 2.33}, "calculated_static_permittivity_in_the_correction": 14.4, "charges": [{"charge": "+2", "starting_structures": "28, of which 3 went to another place or bonding", "has_settled_at_another_O_site": {"its_metals_(and_how_many_O_each_has)": "Zn at 1.95 Å (4 O), In at 2.10 Å (5 O), Zn at 2.13 Å (6 O), In at 2.24 Å (6 O)", "Bader_charge_e": -1.29, "electron's_potential_energy_over_the_mean_at_O_eV": 0.65}, "from_the_chosen_site_Å": 2.79, "film's_change": {"furthest_move": "O by 1.96 Å", "move_over_0.5_Å": "2 O and 1 Zn", "bonds_broken": "2 Zn–O", "bonds_made": "1 In–O and 2 Zn–O"}, "atoms_within_3.5_Å_xyz": "O -0.58 -1.75 -0.71; O 1.68 1.09 0.38; Zn -0.90 -1.37 1.31; In -1.51 -0.13 -1.67; In 1.53 -1.66 -0.53; Zn 1.03 1.70 -1.30; O 0.90 -2.06 1.53; O 1.58 -0.27 -2.22; O -0.57 1.54 -2.52; O -3.02 -0.11 -0.34; O -1.77 -0.09 2.48; O -0.26 3.19 -0.45; Zn 1.68 2.58 1.59", "formation_energy_eV": {"r²SCAN": 2.19, "HSE06": 2.43, "DD-PBE0": 3.15, "HISS": 3.57, "HSE06, relaxed": 2.51}, "of_which_the_images'_correction_in_r²SCAN_eV": 0.4, "a_lower_form_one_hop_away": {"hop": "the vacancy moves", "barrier_in_r²SCAN_eV": 0.72, "formation_energy_eV": {"r²SCAN": 1.97, "HSE06": 2.02, "DD-PBE0": 2.72, "HISS": 2.9, "HSE06, relaxed": 2.09}}, "formation_energy_at_the_chosen_site,_before_it_settles_eV": {"r²SCAN": 2.41, "HSE06": 2.49, "DD-PBE0": 3.19, "HISS": 3.38, "HSE06, relaxed": 2.53}, "to_add_for_a_free_energy_eV": {"for its O, against 0.2 bar of O₂": {"100 °C": -0.39}}}, {"charge": "+1", "starting_structures": "1, of which 1 gave electrons to the conduction band", "no_form": "r²SCAN found none here, and the hybrids weren't tried."}, {"charge": "0", "starting_structures": "63, of which 56 gave electrons to the conduction band and 7 went to another place or bonding", "no_form": "r²SCAN found none here, and the hybrids weren't tried."}], "level_(+2/0)_from_the_conduction_edge_eV": "None was found: in r²SCAN no starting structure held further electrons at the defect while that stayed at its site, so there it's a shallow donor.", "note_on_the_runs": "A run of rough relaxations has up to four, with the time of all and the steps of the longest.", "run_times": ["rough r²SCAN relaxations of a search, in our DFT code, 36 runs (161 to 162 atoms): 70 to 1,286 s each on 4 vCPUs (AMD EPYC, Intel Xeon).", "relaxations with a learned potential, and not DFT (161 atoms): 6 s on one shared H100.", "r²SCAN relaxation and single point, in our DFT code, 3 runs (161 to 162 atoms): 152 to 309 s each on 8 vCPUs (AMD EPYC, Intel Xeon).", "single points in HSE06, DD-PBE0, HISS, with the search for lower states, in our DFT code, 3 runs (161 to 162 atoms): 39 to 67 s each on one H100.", "HSE06 relaxation and single point, in our DFT code, 3 runs (161 to 162 atoms): 25 to 33 s each on one H100.", "the molecule O₂ in each method, in our DFT code (2 atoms): 46 s on one H200.", "r²SCAN force constants by finite differences, in our DFT code (162 atoms): 454 s on 8 vCPUs (Intel Xeon).", "single points in r²SCAN, HSE06, DD-PBE0, HISS, with the search for lower states, in our DFT code (162 atoms): 111 s on one H100.", "single points in HSE06, with the search for lower states, in our DFT code (162 atoms): 37 s on one H100."]}